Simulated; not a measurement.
{"formula": "Y6GaAl2", "space_group": "Immm", "property": "electric field gradients and quadrupole couplings", "method": {"name": "r²SCAN", "program": "dft", "known_error": "In our tests on 74 crystals, 83 quadrupole couplings of various elements lay typically 10% from the measured ones, and within 25% four times in five, though small ones can be far off."}, "notes": ["The gradients are for atoms at rest. Vzz is the tensor's principal value of largest size. A coupling is the size of eQVzz/h, for the isotope's tabulated quadrupole moment Q (Stone, IAEA, INDC(NDS)-0833, 2021). A site's number counts its element's sites in the structure's order."], "caution": "Some of these results are doubtful; see the notes after them.", "values": {"sites": {"Y1": {"Vzz_1e21_V_per_m2": -2.71, "asymmetry": 0.53}, "Y2": {"Vzz_1e21_V_per_m2": -5.66, "asymmetry": 0.96}, "Y3": {"Vzz_1e21_V_per_m2": -7.3, "asymmetry": 0.87}, "Ga1": {"Vzz_1e21_V_per_m2": -1.47, "asymmetry": 0.65, "isotope": "69Ga", "quadrupole_coupling_size_MHz": 6.08, "highest_NQR_line_MHz": 3.25}, "Ga2": {"Vzz_1e21_V_per_m2": -5.57, "asymmetry": 0.19, "isotope": "69Ga", "quadrupole_coupling_size_MHz": 23.0, "highest_NQR_line_MHz": 11.6}, "Al1": {"Vzz_1e21_V_per_m2": 2.3, "asymmetry": 0.05, "Vzz_axis": "along a (towards a neighbouring Al)", "isotope": "27Al", "quadrupole_coupling_size_MHz": 8.16, "highest_NQR_line_MHz": 2.45}, "Al2": {"Vzz_1e21_V_per_m2": -0.86, "asymmetry": 0.51, "Vzz_axis": "along b", "isotope": "27Al", "quadrupole_coupling_size_MHz": 3.04, "highest_NQR_line_MHz": 0.87}}}, "structure": {"cell": {"a": 9.679, "b": 9.836, "c": 10.455}, "sites": [["Y", "8l", 0, 0.2917, 0.3239], ["Y", "8m", 0.1951, 0, 0.2469], ["Y", "8n", 0.1762, 0.2654, 0], ["Ga", "2a", 0, 0, 0], ["Ga", "2c", 0.5, 0.5, 0], ["Al", "4e", 0.357, 0, 0], ["Al", "4j", 0.5, 0, 0.3778]], "relaxed_in": "r²SCAN", "starting_structure": "a calculated one from the Alexandria database"}, "ground_state": {"method": "r²SCAN", "program": "dft", "energy_above_hull_meV_per_atom": 43, "magnetic_order": "none"}, "notes_on_the_results": {"notes": ["By Löwdin's projections, Al1's p orbital along the axis of Vzz holds 0.73 electrons, and the two across it 0.95 each on average; Al2's p orbital along the axis of Vzz holds 0.97 electrons, and the two across it 0.88 each on average. These counts move charge from anions to cations, so they compare only between sites with like neighbours, and to about 0.03 electron. In our tests such counts followed large changes of a gradient, but not always those of about 10%.", "At Y1, Y2, Y3, Ga1 and Ga2, a coarser mesh of k-points may change the gradient by up to a quarter, or by 0.04 × 10²¹ V/m² where it is small.", "Where the asymmetry is near 1, Vzz's sign and axis say little."]}, "run_times": {"this_property": ["r²SCAN single point with electric field gradients, 2 runs (18 atoms): 11 s (192 k-points) and 19 s (384 k-points) on 16 vCPUs (AMD EPYC).", "r²SCAN single point (18 atoms, 192 k-points): 19 s on 16 vCPUs (AMD EPYC).", "Together these used 13 vCPU-minutes."]}}